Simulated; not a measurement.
{"formula": "Ag2Au5Zn2In", "space_group": "P4/mbm", "property": "Mössbauer parameters", "of": {"nucleus": "197Au"}, "method": {"name": "r²SCAN", "program": "dft", "known_error": "Those of linear gold(I) were 11 to 38% too small, and those of square-planar gold(III) up to 1.9 mm/s off, most of all where the measured one is near zero."}, "notes": ["Spin–orbit coupling is left out, which can move the gradients at and beside Au and In. In our tests it moved some heavy elements' by next to nothing, and Bi's in Bi₂Se₃ by over half.", "Where the asymmetry is near 1, the signs and Vzz's axis say little."], "caution": "Some of these results are doubtful; see the notes after them.", "values": {"sites": {"Au1": {"isomer_shift_mm_per_s": null, "quadrupole_splitting_mm_per_s": 0.91, "Vzz_1e21_V_per_m2": 8.6, "asymmetry": 0.12, "Vzz_axis": "at right angles to c"}, "Au2": {"isomer_shift_mm_per_s": null, "quadrupole_splitting_mm_per_s": -1.24, "Vzz_1e21_V_per_m2": -10.5, "asymmetry": 0.86, "Vzz_axis": "at right angles to c (towards a neighbouring Au)"}}}, "structure": {"cell": {"a": 9.481, "c": 3.978}, "sites": [["Ag", "4g", 0.1659, 0.6659, 0], ["Au", "2c", 0, 0.5, 0.5], ["Au", "8j", 0.0994, 0.1906, 0.5], ["Zn", "4g", 0.3737, 0.8737, 0], ["In", "2a", 0, 0, 0]], "relaxed_in": "r²SCAN", "starting_structure": "a calculated one from the Alexandria database"}, "ground_state": {"method": "r²SCAN", "program": "dft", "energy_above_hull_meV_per_atom": 68, "magnetic_order": "none"}, "notes_on_the_results": {"notes": ["The parameters are for atoms at rest. Velocities are for the γ ray of 77.3 keV. The splitting has the sign of eQVzz, for the ground level's tabulated quadrupole moment Q of +547 mb (Stone, IAEA, INDC(NDS)-0833, 2021). A site's number counts its element's sites in the structure's order.", "At Au1 the isomer shift comes out as +1.52 mm/s.", "At Au1, a coarser mesh of k-points changes the quadrupole splitting by 0.11 mm/s.", "At Au2 the isomer shift comes out as +1.61 mm/s.", "By Löwdin's projections in the DFT code, Au1's d orbitals hold 9.79 electrons, and dxy + dx²−y² − (dxz + dyz)/2 − dz² is −0.04, with z along the axis of Vzz; Au2's d orbitals hold 9.75 electrons, and dxy + dx²−y² − (dxz + dyz)/2 − dz² is +0.04, with z along the axis of Vzz. These counts move charge from anions to cations, so they compare only between sites with like neighbours, and to about 0.03 electron. A positive imbalance makes Vzz more positive, but uneven p orbitals, which aren't counted, often outweigh it.", "The isomer shift is against a source in Pt, from the density at the nucleus by a straight line that is fitted to the measured shifts of 12 sites. It misses those by nearly a fifth of their range, so the shift isn't given as a value."]}, "run_times": {"this_property": ["r²SCAN single point with electric field gradients (20 atoms, 512 k-points): 3.3 min on 4 vCPUs (Intel Xeon).", "r²SCAN single point with electric field gradients on a coarser k-mesh as a check (20 atoms, 252 k-points): 61 s on 4 vCPUs (Intel Xeon).", "r²SCAN single point (20 atoms, 252 k-points): 36 s on 16 vCPUs (Intel Xeon).", "Together these used 27 vCPU-minutes."]}}